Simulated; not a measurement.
{"formula": "CuFe2Ti3(PO4)6", "space_group": "P1", "property": "electric field gradients and quadrupole couplings", "method": {"name": "r²SCAN+U (U = 2.5 eV on Fe and 1.4 eV on Ti)", "program": "dft", "known_error": "In our tests on 74 crystals, none a known magnet or with a U, 83 quadrupole couplings lay typically 10% from the measured ones, but small ones can be far off, and in four salts with nearly degenerate d orbitals Fe's Mössbauer splittings were mostly 1.6 to 3 times too large."}, "notes": ["The gradients are for atoms at rest. Vzz is the tensor's principal value of largest size. A coupling is the size of eQVzz/h, for the isotope's tabulated quadrupole moment Q (Stone, IAEA, INDC(NDS)-0833, 2021). A site's number counts its element's sites in the structure's order.", "The gradients are those of the magnetic state, whose order, uneven filling of the orbitals or slight distortion can give a site a gradient or an asymmetry that the structure's symmetry forbids. Where it makes a site's atoms differ, the largest is given. An NQR line leaves out the hyperfine field of that order, which would split it.", "The remaining notes are on the crystal's structure and ground state.", "r²SCAN binds monovalent Cu in oxides too weakly against divalent Cu and the metal, by about 0.1 eV for each Cu atom in our test against measurement. So it makes Cu₂O unstable against CuO and Cu, though the real one is stable.", "r²SCAN+U can choose the wrong magnetic order, or give one to a crystal that really has none.", "With a U, an order of the d orbitals can distort a crystal far more than it really does."], "caution": "Some of these results are doubtful; see the notes after them.", "values": {"sites": {"Cu": {"Vzz_1e21_V_per_m2": 26.4, "asymmetry": 0.36, "Vzz_axis": "towards a neighbouring O", "isotope": "63Cu", "quadrupole_coupling_size_MHz": 140, "highest_NQR_line_MHz": 71.7}, "Fe1": {"Vzz_1e21_V_per_m2": 20.9, "asymmetry": 0.36}, "Fe2": {"Vzz_1e21_V_per_m2": 19.9, "asymmetry": 0.26}, "Ti1": {"Vzz_1e21_V_per_m2": -1.9, "asymmetry": 0.13, "isotope": "49Ti", "quadrupole_coupling_size_MHz": 11.3, "highest_NQR_line_MHz": 2.43}, "Ti2": {"Vzz_1e21_V_per_m2": 1.97, "asymmetry": 0.93, "isotope": "49Ti", "quadrupole_coupling_size_MHz": 11.8, "highest_NQR_line_MHz": 2.29}, "Ti3": {"Vzz_1e21_V_per_m2": -1.63, "asymmetry": 0.71, "isotope": "49Ti", "quadrupole_coupling_size_MHz": 9.74, "highest_NQR_line_MHz": 1.98}, "P1": {"Vzz_1e21_V_per_m2": -2.83, "asymmetry": 0.41}, "P2": {"Vzz_1e21_V_per_m2": -2.74, "asymmetry": 0.65}, "P3": {"Vzz_1e21_V_per_m2": -2.74, "asymmetry": 0.56}, "P4": {"Vzz_1e21_V_per_m2": -3.74, "asymmetry": 0.23}, "P5": {"Vzz_1e21_V_per_m2": -3.58, "asymmetry": 0.18}, "P6": {"Vzz_1e21_V_per_m2": 1.89, "asymmetry": 1.0}, "O1": {"Vzz_1e21_V_per_m2": 9.57, "asymmetry": 0.48, "isotope": "17O", "quadrupole_coupling_size_MHz": 5.92, "highest_NQR_line_MHz": 1.7}, "O2": {"Vzz_1e21_V_per_m2": 9.61, "asymmetry": 0.57, "isotope": "17O", "quadrupole_coupling_size_MHz": 5.95, "highest_NQR_line_MHz": 1.69}, "O3": {"Vzz_1e21_V_per_m2": 10.5, "asymmetry": 0.26, "isotope": "17O", "quadrupole_coupling_size_MHz": 6.52, "highest_NQR_line_MHz": 1.93}, "O4": {"Vzz_1e21_V_per_m2": 9.58, "asymmetry": 0.02, "isotope": "17O", "quadrupole_coupling_size_MHz": 5.93, "highest_NQR_line_MHz": 1.78}, "O5": {"Vzz_1e21_V_per_m2": 9.98, "asymmetry": 0.04, "isotope": "17O", "quadrupole_coupling_size_MHz": 6.18, "highest_NQR_line_MHz": 1.85}, "O6": {"Vzz_1e21_V_per_m2": 10.2, "asymmetry": 0.1, "isotope": "17O", "quadrupole_coupling_size_MHz": 6.29, "highest_NQR_line_MHz": 1.88}, "O7": {"Vzz_1e21_V_per_m2": 9.34, "asymmetry": 0.06, "isotope": "17O", "quadrupole_coupling_size_MHz": 5.78, "highest_NQR_line_MHz": 1.73}, "O8": {"Vzz_1e21_V_per_m2": 8.75, "asymmetry": 0.23, "isotope": "17O", "quadrupole_coupling_size_MHz": 5.41, "highest_NQR_line_MHz": 1.61}, "O9": {"Vzz_1e21_V_per_m2": 9.81, "asymmetry": 0.05, "isotope": "17O", "quadrupole_coupling_size_MHz": 6.07, "highest_NQR_line_MHz": 1.82}, "O10": {"Vzz_1e21_V_per_m2": 9.68, "asymmetry": 0.12, "isotope": "17O", "quadrupole_coupling_size_MHz": 5.99, "highest_NQR_line_MHz": 1.79}, "O11": {"Vzz_1e21_V_per_m2": 9.55, "asymmetry": 0.6, "isotope": "17O", "quadrupole_coupling_size_MHz": 5.91, "highest_NQR_line_MHz": 1.67}, "O12": {"Vzz_1e21_V_per_m2": 9.38, "asymmetry": 0.64, "isotope": "17O", "quadrupole_coupling_size_MHz": 5.81, "highest_NQR_line_MHz": 1.63}, "O13": {"Vzz_1e21_V_per_m2": 9.66, "asymmetry": 0.04, "isotope": "17O", "quadrupole_coupling_size_MHz": 5.98, "highest_NQR_line_MHz": 1.79}, "O14": {"Vzz_1e21_V_per_m2": 9.99, "asymmetry": 0.11, "isotope": "17O", "quadrupole_coupling_size_MHz": 6.19, "highest_NQR_line_MHz": 1.85}, "O15": {"Vzz_1e21_V_per_m2": 9.22, "asymmetry": 0.57, "isotope": "17O", "quadrupole_coupling_size_MHz": 5.71, "highest_NQR_line_MHz": 1.62}, "O16": {"Vzz_1e21_V_per_m2": 9.38, "asymmetry": 0.77, "isotope": "17O", "quadrupole_coupling_size_MHz": 5.81, "highest_NQR_line_MHz": 1.6}, "O17": {"Vzz_1e21_V_per_m2": 9.95, "asymmetry": 0.28, "isotope": "17O", "quadrupole_coupling_size_MHz": 6.16, "highest_NQR_line_MHz": 1.82}, "O18": {"Vzz_1e21_V_per_m2": 9.32, "asymmetry": 0.52, "isotope": "17O", "quadrupole_coupling_size_MHz": 5.77, "highest_NQR_line_MHz": 1.65}, "O19": {"Vzz_1e21_V_per_m2": 9.51, "asymmetry": 0.69, "isotope": "17O", "quadrupole_coupling_size_MHz": 5.89, "highest_NQR_line_MHz": 1.64}, "O20": {"Vzz_1e21_V_per_m2": 9.52, "asymmetry": 0.66, "isotope": "17O", "quadrupole_coupling_size_MHz": 5.89, "highest_NQR_line_MHz": 1.65}, "O21": {"Vzz_1e21_V_per_m2": 9.33, "asymmetry": 0.26, "isotope": "17O", "quadrupole_coupling_size_MHz": 5.78, "highest_NQR_line_MHz": 1.71}, "O22": {"Vzz_1e21_V_per_m2": 9.67, "asymmetry": 0.61, "isotope": "17O", "quadrupole_coupling_size_MHz": 5.99, "highest_NQR_line_MHz": 1.69}, "O23": {"Vzz_1e21_V_per_m2": 9.61, "asymmetry": 0.12, "isotope": "17O", "quadrupole_coupling_size_MHz": 5.95, "highest_NQR_line_MHz": 1.78}, "O24": {"Vzz_1e21_V_per_m2": 9.73, "asymmetry": 0.74, "isotope": "17O", "quadrupole_coupling_size_MHz": 6.02, "highest_NQR_line_MHz": 1.66}}}, "structure": {"cell": {"a": 8.417, "b": 8.418, "c": 8.536, "alpha": 90.88, "beta": 119.35, "gamma": 118.56}, "sites": [["Cu", "1a", 0, 0, 0], ["Fe", "1a", 0.7081, 0.6371, 0.3486], ["Fe", "1a", 0.709, 0.1304, 0.8484], ["Ti", "1a", 0.4111, 0.7816, 0.199], ["Ti", "1a", 0.418, 0.2776, 0.7042], ["Ti", "1a", 0.9949, 0.4917, 0.492], ["P", "1a", 0.2, 0.8898, 0.8044], ["P", "1a", 0.2067, 0.3893, 0.8921], ["P", "1a", 0.4914, 0.6773, 0.5915], ["P", "1a", 0.4989, 0.188, 0.3925], ["P", "1a", 0.9022, 0.5938, 0.0911], ["P", "1a", 0.9127, 0.0896, 0.3047], ["O", "1a", 0.0171, 0.2363, 0.8944], ["O", "1a", 0.0359, 0.7284, 0.6094], ["O", "1a", 0.0733, 0.9471, 0.8372], ["O", "1a", 0.1174, 0.4688, 0.733], ["O", "1a", 0.1333, 0.6437, 0.1565], ["O", "1a", 0.1349, 0.134, 0.4716], ["O", "1a", 0.2525, 0.6128, 0.5021], ["O", "1a", 0.2969, 0.1725, 0.2435], ["O", "1a", 0.3184, 0.8244, 0.9658], ["O", "1a", 0.3281, 0.3214, 0.8537], ["O", "1a", 0.3855, 0.0497, 0.7927], ["O", "1a", 0.3864, 0.5526, 0.0853], ["O", "1a", 0.5121, 0.0194, 0.3402], ["O", "1a", 0.5117, 0.5147, 0.6583], ["O", "1a", 0.5278, 0.1889, 0.5871], ["O", "1a", 0.5345, 0.692, 0.4334], ["O", "1a", 0.6384, 0.8678, 0.745], ["O", "1a", 0.6965, 0.3839, 0.431], ["O", "1a", 0.7331, 0.8941, 0.2856], ["O", "1a", 0.7369, 0.3942, 0.9335], ["O", "1a", 0.8657, 0.7436, 0.0285], ["O", "1a", 0.8699, 0.5678, 0.2566], ["O", "1a", 0.8848, 0.2461, 0.355], ["O", "1a", 0.8903, 0.0873, 0.1164]], "relaxed_in": "r²SCAN+U (U = 2.5 eV on Fe and 1.4 eV on Ti)", "starting_structure": "a calculated one from the Materials Project"}, "ground_state": {"method": "r²SCAN+U", "program": "dft", "energy_above_hull_meV_per_atom": 33, "magnetic_order": "ferrimagnetic", "kind_of_order_is_decided_in_this_method": false}, "notes_on_the_results": {"notes": ["By Löwdin's projections, Cu's d orbitals hold 9.19 electrons, and dxy + dx²−y² − (dxz + dyz)/2 − dz² is +0.72, with z along the axis of Vzz. These counts move charge from anions to cations, so they compare only between sites with like neighbours, and to about 0.03 electron. A positive imbalance makes Vzz more positive, but uneven p orbitals, which aren't counted, often outweigh it.", "Where the asymmetry is near 1, Vzz's sign and axis say little.", "The remaining notes are on the crystal's structure and ground state.", "The crystal's relaxation began in space group R3 with 36 atoms in the primitive cell, and didn't keep that symmetry.", "The magnetic order is undecided, since the lowest states are too close to rank with confidence.", "The electrons with a U may settle in several states, and this is the lowest that a search found in this cell.", "The crystal has moments on Cu, which has no U, and in our tests on such compounds the gap in r²SCAN+U was typically a third of HSE06's."]}, "run_times": {"this_property": ["r²SCAN+U single point with electric field gradients (36 atoms, 120 k-points, spin-polarised): 4.3 min on 16 vCPUs (AMD EPYC).", "r²SCAN+U single point (36 atoms, 120 k-points, spin-polarised): 4.2 min on 16 vCPUs (AMD EPYC).", "Together these used 2.3 vCPU-hours."]}}